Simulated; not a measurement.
{"formula": "CaMnFeAs2", "space_group": "I-4m2", "property": "plasma frequency and Fermi velocity", "method": {"name": "r²SCAN", "program": "The DFT code and BoltzTraP2 26.3.1", "known_error": "In our tests on 28 metals, its plasma frequencies missed the measured ones by 13% in the median and were mostly too high, most of all in the magnets Fe and FeSn, at 1.7 and 2.6 times the measured."}, "notes": ["BoltzTraP2 interpolated the bands from 248 irreducible k-points. The sums over the Fermi surface are at 300 K, without spin–orbit coupling, averaged over magnetic domains. The plasma frequency is Drude's, unscreened. All electrons are taken to have one mean free path λ, which isn't calculated. Correlations that make electrons heavier are left out.", "These are the figures of the magnetic order that is given, and can change much with that order.", "The remaining notes are on the crystal's structure and ground state.", "r²SCAN puts the magnetic metals Cr, Fe and Co too low in energy beside many of their compounds, so one that has been made can seem unstable, most of all where that element is among its competing phases.", "r²SCAN can give a metal moments that are too large, or that the real one lacks, and can choose the wrong order."], "caution": "Some of these results are doubtful; see the notes after them.", "structure": {"cell": {"a": 3.917, "c": 12.66}, "sites": [["Ca", "2a", 0, 0, 0], ["Mn", "2c", 0, 0.5, 0.25], ["Fe", "2d", 0, 0.5, 0.75], ["As", "4e", 0, 0, 0.3693]], "relaxed_in": "r²SCAN", "starting_structure": "a calculated one from the Alexandria database"}, "values": {"plasma_frequency_eV": 0.47, "rms_fermi_velocity_1e5_m_per_s": 1.31, "resistivity_times_mean_free_path_1e-16_ohm_m2": 320, "lowest_plasma_frequency_eV": 0.35, "highest_plasma_frequency_eV": 0.52, "resistivity_times_mean_free_path_along_best_axis_1e-16_ohm_m2": 275, "resistivity_times_mean_free_path_along_worst_axis_1e-16_ohm_m2": 477}, "ground_state": {"method": "r²SCAN", "program": "dft", "energy_above_hull_meV_per_atom": 77, "magnetic_order": "antiferromagnetic"}, "notes_on_the_results": {"notes": ["The plasma frequency is 0.52 eV in the ab plane and 0.35 along c, with a root mean square of 0.47. On their own k-mesh, these sums have 0.096 states per eV and atom at the Fermi level.", "The resistivity times λ is 275 × 10⁻¹⁶ Ω m² in the ab plane and 477 along c, with a harmonic mean of 320.", "In this method it has few carriers, whose number rests on a slight overlap of the bands, so these figures are only rough.", "The remaining notes are on the crystal's structure and ground state.", "In its magnetic order, a distortion strains the crystal by up to 1.8% and shifts atoms by up to 0.08 Å, which is averaged out in the structure that is given.", "The ground state's bands, in r²SCAN, touch or overlap only slightly, and that functional can close a real gap."]}, "run_times": {"this_property": ["r²SCAN single point with band energies, 5 runs (20 atoms, 240 k-points, spin-polarised): from 70 s (bands at 52 k-points) to 5.0 min (bands at 320 k-points) on 16 vCPUs (AMD EPYC), summing to 16 min.", "BoltzTraP2, band interpolation and Boltzmann transport, 3 runs (20 atoms, 10 bands): from 3 s (118 irreducible k-points) to 4 s (52 irreducible k-points) on 4 vCPUs (AMD EPYC), summing to 10 s.", "Together these used 4.3 vCPU-hours."]}}